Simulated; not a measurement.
{"formula": "K2Th(AsO4)2", "space_group": "P2_1/c", "property": "effective masses", "method": {"name": "r²SCAN without spin–orbit coupling or phonons, as the bare bands' conductivity masses, averaged over each edge's carriers at 300 K", "program": "The DFT code and BoltzTraP2 26.3.1"}, "notes": ["A carrier's mass is the harmonic mean over directions.", "The distance to the next band is the least at one k-point, among the states within 0.1 eV of the edge.", "In reality an actinide's 5f bands are much changed by spin–orbit coupling and by correlation, which are left out, so the figures for any edge that is made of them are only a rough guide.", "Coordinates of k are in the reciprocal axes of the conventional cell.", "The remaining notes are on the crystal's structure and ground state.", "The gap in r²SCAN is typically 20 to 30% too narrow, by our tests."], "caution": "Some of these results are doubtful; see the notes after them.", "values": {"electron_mass_mₑ": 0.57, "electron_masses_by_direction_mₑ": {"along b": 0.53, "at 9° from c": 0.56, "at 9° from the normal to the bc plane": 0.63}, "electron_density_of_states_mass_mₑ": 0.56, "effective_density_of_conduction_states_at_300_K_per_cm3": 1e+19, "conduction_bottom_at": "Γ", "distance_to_the_next_conduction_band_eV": 0.64, "hole_mass_mₑ": 19, "hole_masses_by_direction_mₑ": {"at 16° from c": 15, "along b": 18, "at 16° from the normal to the bc plane": 26}, "hole_density_of_states_mass_mₑ": 20, "effective_density_of_valence_states_at_300_K_per_cm3": 2.3e+21, "valence_top_at": "near k = (0.18, 0, 0.08)", "distance_to_the_next_valence_band_eV": 0.0}, "structure": {"cell": {"a": 7.777, "b": 11.412, "c": 9.948, "beta": 116.39}, "sites": [["K", "4e", 0.1443, 0.1258, 0.0433], ["K", "4e", 0.3348, 0.1201, 0.4535], ["Th", "4e", 0.2559, 0.6364, 0.2805], ["As", "4e", 0.0639, 0.6387, 0.8538], ["As", "4e", 0.4664, 0.6324, 0.6409], ["O", "4e", 0.027, 0.0151, 0.7445], ["O", "4e", 0.0413, 0.2403, 0.2492], ["O", "4e", 0.0497, 0.6413, 0.0182], ["O", "4e", 0.2328, 0.6057, 0.5241], ["O", "4e", 0.292, 0.6568, 0.8792], ["O", "4e", 0.4261, 0.022, 0.7362], ["O", "4e", 0.4437, 0.139, 0.9863], ["O", "4e", 0.497, 0.7386, 0.2318]], "relaxed_in": "r²SCAN", "starting_structure": "a measured one from the Crystallography Open Database"}, "ground_state": {"method": "r²SCAN", "program": "dft", "energy_above_hull_meV_per_atom": 0, "magnetic_order": "none"}, "notes_on_the_results": {"notes": ["A check of the slopes at some points suggests that the interpolation makes the holes about 10% too heavy."], "on_the_method": {"known_error": "We have no test on bands as narrow as its holes', whose masses depend strongly on the functional, and whose real carriers often hop as small polarons."}}, "run_times": {"this_property": ["r²SCAN single point with band energies, 6 runs (52 atoms, 12 k-points): from 13 s (bands at 1 k-point) to 3.2 min (bands at 320 k-points) on 16 vCPUs (AMD EPYC), summing to 8.8 min.", "BoltzTraP2, band interpolation and Boltzmann transport (52 atoms, 20 bands, 342 irreducible k-points): 5 s on 4 vCPUs (AMD EPYC).", "Together these used 2.3 vCPU-hours."]}}